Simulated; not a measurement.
{"formula": "Ni3PtGa3Al", "space_group": "R3", "property": "electric field gradients and quadrupole couplings", "method": {"name": "r²SCAN", "program": "our DFT code", "known_error": "These runs use's own PAW data, which differ from the ground state's."}, "notes": ["The gradients are for atoms at rest. Vzz is the tensor's principal value of largest size. A coupling is the size of eQVzz/h, for the isotope's tabulated quadrupole moment Q (Stone, IAEA, INDC(NDS)-0833, 2021).", "Spin–orbit coupling is left out, which can move the gradients at and beside Pt. In our tests it moved some heavy elements' by next to nothing, and Bi's in Bi₂Se₃ by over half.", "We haven't compared a gradient at Pt with measurement, so the known error doesn't cover it."], "caution": "Some of these results are doubtful; see the notes after them.", "values": {"sites": {"Ni": {"Vzz_1e21_V_per_m2": -0.65, "asymmetry": 0.92, "isotope": "61Ni", "quadrupole_coupling_size_MHz": 2.55, "highest_NQR_line_MHz": 1.44}, "Pt": {"Vzz_1e21_V_per_m2": 2.05, "asymmetry": 0.0, "Vzz_axis": "along c (towards a neighbouring Al)"}, "Ga": {"Vzz_1e21_V_per_m2": -6.22, "asymmetry": 0.09, "isotope": "69Ga", "quadrupole_coupling_size_MHz": 25.7, "highest_NQR_line_MHz": 12.9}, "Al": {"Vzz_1e21_V_per_m2": -2.78, "asymmetry": 0.0, "isotope": "27Al", "quadrupole_coupling_size_MHz": 9.87, "highest_NQR_line_MHz": 2.96}}}, "structure": {"cell": {"a": 6.62, "c": 8.173}, "sites": [["Ni", "9b", 0.0248, 0.7638, 0], ["Pt", "3a", 0, 0, 0.5203], ["Ga", "9b", 0.1011, 0.4028, 0.4396], ["Al", "3a", 0, 0, 0.2174]], "relaxed_in": "r²SCAN", "starting_structure": "a calculated one, made by putting other elements into a structure from the Materials Project or the Crystallography Open Database and relaxing it with the learned potential PET-OMat"}, "ground_state": {"method": "r²SCAN", "program": "our DFT code", "energy_above_hull_meV_per_atom": 55, "magnetic_order": "none"}, "notes_on_the_results": {"notes": ["By Löwdin's projections in our DFT code, Pt's d orbitals hold 9.00 electrons, and dxy + dx²−y² − (dxz + dyz)/2 − dz² is +0.03, with z along the axis of Vzz. These counts move charge from anions to cations, so they compare only between sites with like neighbours, and to about 0.03 electron. A positive imbalance makes Vzz more positive, but uneven p orbitals, which aren't counted, often outweigh it.", "The gradient at Pt is what is left of large parts that cancel.", "The gradient at Ni is less sure than the known error says. In our repeats of gradients over 0.3 × 10²¹ V/m² that passed our other checks, our DFT code's and VASP's sizes differed by over a quarter at 17 of 48 sites of Ni, against 4% of the sites of most other elements.", "At Ni, Ga and Al, a coarser mesh of k-points may change the gradient by up to a quarter, or by 0.04 × 10²¹ V/m² where it is small.", "Where the asymmetry is near 1, Vzz's sign and axis say little."]}, "run_times": {"this_property": ["Our DFT code, r²SCAN single point with electric field gradients (8 atoms, 4,000 k-points): 2.7 min on 4 vCPUs (Intel Xeon).", "Our DFT code, r²SCAN single point with electric field gradients on a coarser k-mesh as a check (8 atoms, 2,000 k-points): 1.8 min on 4 vCPUs (Intel Xeon).", "Our DFT code, r²SCAN single point (8 atoms, 864 k-points): 48 s on 4 vCPUs (AMD EPYC).", "Together these used 21 vCPU-minutes."]}}